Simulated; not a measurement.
{"formula": "KHBr3", "space_group": "P2_1/c", "property": "relaxed structure and formation energy", "method": {"name": "r²SCAN+rVV10", "program": "dft"}, "notes": ["A learned potential took the relaxation's first steps, and DFT finished it. No distortion of lower symmetry was looked for, except any that an order of spins or orbitals brings, so the crystal may be unstable against one.", "The hull is built from a list of measured and predicted phases of these elements, in the same method. Most of those were relaxed by a learned potential and then loosely by DFT, which in a few left the potential's cell as it was.", "The formation energy leaves out zero-point energy, which matters with so much hydrogen.", "A label such as Br1 counts that element's sites, in the structure's order.", "The formation energy is relative to bcc K, H₂ molecules and solid Br₂.", "Our list of phases has no other structure of this formula, so none was compared."], "caution": "Some of these results are doubtful; see the notes after them.", "values": {"formation_energy_eV_per_atom": -0.862, "energy_above_hull_meV_per_atom": 64, "cohesive_energy_eV_per_atom": 2.4, "band_gap_eV": 0.05, "gap_is_direct": true, "least_direct_gap_eV": 0.05, "density_g_per_cm3": 3.19, "volume_Å3_per_atom": 29.13, "magnetic_order": "none", "dimensions_of_bonding": 3, "is_polar": false, "nearest_neighbours_Å": {"H–Br": 1.55, "Br–Br": 2.87, "K–Br": 3.24}, "neighbours": {"K": "8 Br at 3.24 to 3.63 Å", "H": "2 Br at 1.55 and 1.90 Å (180° apart)", "Br1": "1 H at 1.90 Å, 2 Br at 2.87 and 2.90 Å (Br–Br–Br 172°) and 2 K at 3.53 and 3.63 Å", "Br2": "2 Br at 2.87 and 2.90 Å (170° apart) and 3 K (1 at 3.24, 1 at 3.26 and 1 at 3.37 Å)", "Br3": "1 H at 1.55 Å and 3 K (1 at 3.31, 1 at 3.34 and 1 at 3.50 Å)"}, "lowest_mixture_of_other_formulas": [{"formula": "KBr3", "space_group": "Pnma", "share_of_atoms": 0.4, "formation_energy_eV_per_atom": -1.036, "structure_is_by_analogy": true}, {"formula": "KHBr2", "space_group": "I4/mcm", "share_of_atoms": 0.4, "formation_energy_eV_per_atom": -1.147, "structure_is_by_analogy": true}, {"formula": "HBr", "space_group": "Cmc2_1", "share_of_atoms": 0.2, "formation_energy_eV_per_atom": -0.264, "structure_is_from": "the Materials Project"}], "energy_above_that_mixture_meV_per_atom": 64}, "structure": {"cell": {"a": 8.562, "b": 6.327, "c": 11.477, "beta": 110.44}, "sites": [["K", "4e", 0.2382, 0.2033, 0.33], ["H", "4e", 0.2898, 0.5551, 0.1222], ["Br", "4e", 0.1325, 0.7243, 0.6054], ["Br", "4e", 0.1474, 0.7143, 0.3597], ["Br", "4e", 0.4192, 0.1239, 0.636]], "relaxed_in": "r²SCAN+rVV10", "before_relaxation": {"source": "a calculated one from the Alexandria database", "space_group": "P2_1/c", "cell": {"a": 8.927, "b": 6.624, "c": 11.546, "beta": 107.42}, "sites": [["K", "4e", 0.2251, 0.2005, 0.3319], ["H", "4e", 0.2915, 0.5628, 0.1216], ["Br", "4e", 0.1397, 0.7231, 0.6015], ["Br", "4e", 0.1466, 0.7157, 0.3531], ["Br", "4e", 0.4121, 0.1135, 0.637]]}}, "notes_on_the_results": {"notes": ["With a gap as narrow as this crystal's, r²SCAN+rVV10 can put the wrong valley lowest, as it does in Ge.", "Weak moments appear on a coarse mesh of k-points, but not on the finest.", "The band gap is direct, at the zone-boundary point k = (0, 0.5, 0.5). The conduction bands are as low at the zone-boundary point k = (0.5, 0.5, −0.5), to within 0.01 eV. Here k is in the reciprocal axes of the conventional cell.", "In r²SCAN+rVV10, a gap as narrow as this crystal's is often half the real one, or less."], "on_the_method": {"known_error": "On compounds with a large volume per atom in our tests, it missed measured formation enthalpies by 0.06 eV per atom and volumes by 1.7% on average. Its competing phases and elements may have used any of our builds. Put on one zero, their energies agreed within 0.13 meV per atom in nine of ten, but about one magnetic run in fifty ended in another state."}}, "run_times": {"relaxation_and_ground_state": ["The learned potential PET-MAD, first guess at the structure, which DFT may not use (20 atoms): 16 s on 4 vCPUs (Intel Xeon).", "r²SCAN+rVV10 single point, 7 runs (20 atoms): from 9 s (36 k-points, light settings) to 75 s (168 k-points, spin-polarised) on 16 vCPUs (Intel Xeon), summing to 3.2 min.", "r²SCAN+rVV10 relaxation, 2 runs (20 atoms, 72 k-points, spin-polarised, 7 steps): 18 to 71 s each on 16 vCPUs.", "r²SCAN+rVV10 single point with band energies, 6 runs (20 atoms, 96 k-points): from 6 s (bands at 32 k-points) to 25 s (bands at 36 k-points) on 16 vCPUs, summing to 95 s.", "Together these used 1.7 vCPU-hours."]}}